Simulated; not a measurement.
{"formula": "Ba4SnTeBr2", "space_group": "P2/m", "property": "band gap", "method": {"name": "HSE06, without phonons or spin–orbit coupling, but for the values that name the coupling", "program": "dft", "known_error": "In our tests HSE06 closed several narrow gaps, of up to 0.3 eV, and an optical one of 0.75 eV. A zero can also be false where the real crystal has a lower symmetry."}, "notes": ["The calculation keeps the crystal's symmetry, so it could miss a gap that needs orbitals or charges to order, or atoms to pair."], "caution": "The crystal's structure or ground state is in some doubt; see the notes after the results.", "structure": {"cell": {"a": 8.17, "b": 5.001, "c": 8.676, "beta": 110.68}, "sites": [["Ba", "2m", 0.2409, 0, 0.7575], ["Ba", "2n", 0.2411, 0.5, 0.2396], ["Sn", "1a", 0, 0, 0], ["Te", "1f", 0, 0.5, 0.5], ["Br", "1e", 0.5, 0.5, 0], ["Br", "1g", 0.5, 0, 0.5]], "relaxed_in": "r²SCAN+rVV10", "starting_structure": "a calculated one from the Alexandria database"}, "values": {"band_gap_eV": 0.0, "band_gap_with_spin_orbit_eV": 0.0}, "ground_state": {"method": "r²SCAN+rVV10", "program": "dft", "energy_above_hull_meV_per_atom": 51, "band_gap_eV": 0.0, "band_gap_with_spin_orbit_eV": 0.0, "magnetic_order": "none"}, "notes_on_the_results": {"notes": ["The bands touch, cross or nearly do, so any gap is under 0.05 eV.", "The band edges aren't followed once the gap has closed, so how far the bands overlap or have crossed is unknown.", "When HSE06 is made self-consistent with spin–orbit coupling, any gap is still under 0.05 eV.", "The remaining notes are on the crystal's structure and ground state.", "The ground state's bands, in r²SCAN+rVV10, touch or overlap only slightly, and that functional can close a real gap."]}, "run_times": {"this_property": ["HSE06 single point with band energies (8 atoms, 48 k-points, bands at 8 k-points): 37 s on 16 vCPUs (Intel Xeon).", "HSE06+SOC single point with band energies (8 atoms, 48 k-points, bands at 2 k-points): 4.2 min on 32 vCPUs (Intel Xeon).", "Together these used 2.4 vCPU-hours."]}}